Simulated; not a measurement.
{"formula": "Cs2Mn2Cl7", "space_group": "Cmmm", "property": "orbital make-up of the electronic states", "method": {"name": "r²SCAN+U+rVV10 (U = 1.7 eV on Mn), with Löwdin's projections of the states", "program": "our DFT code", "known_error": "In our tests on eleven compounds of Cr to Ni, VASP's U, which acts on other orbitals than our DFT code's, gave the d states 1 to 9 points more of the valence edge, in one made the lowest empty state another band's, and moved the d states' centre up by up to 0.4 eV and the anion's p down by up to 0.6 in the five where those were compared, while another choice of orbitals often changes a share by 10 to 60% of itself."}, "notes": ["Our DFT code projects the states on free atoms' orbitals, made orthogonal by Löwdin's method, and our own script averages over energy, so counts and shares are approximate.", "A shell's centre is the mean energy of the middle 80% of its filled states, over all its element's atoms, and its marks are the means around their 10% and 90% points. Its count includes its share of the bonds, so a formally empty shell has one too.", "Energies are from the Fermi level, and states are counted down to −12 eV, or −17 for Cs 5p and Cl 3p. A shell may have gaps between its marks, so its centre is a mean and needn't be a level. Weight in a distant band can pull a mark far out, and the centre too.", "The U lowers the filled states of the shell that it acts on and raises the empty ones, so these figures depend on its size.", "Densities of states are of both spins, and are converged to about 5%, except beside narrow peaks and in dips. Those at the Fermi level are averaged over about 0.1 eV, so beside a steep edge they take in its tail.", "The empty d shell of Cs isn't projected on, though those of Ca, Sr and Ba are. So the other atoms' figures take in part of that weight, and can read up to about a fifth higher than they would beside one of those three.", "The rest of the states lies in shells that aren't named, such as most elements' outer s, or in no orbital, as between the atoms. Most metals' empty p shells aren't projected on, so their neighbours' counts and shares take in part of that weight.", "These states are calculated without spin–orbit coupling, which would split Cs 5p.", "The remaining notes are on the crystal's structure and ground state.", "r²SCAN+U+rVV10 can choose the wrong magnetic order, or give one to a crystal that really has none."], "caution": "The crystal's structure or ground state is in some doubt; see the notes after the results.", "values": {"filled_shells": {"Cs 5p": {"electrons_per_atom": 6.0, "centre_eV": -7.33, "lower_mark_eV": -7.4, "upper_mark_eV": -7.2}, "Mn 3d": {"electrons_per_atom": 5.1, "centre_eV": -3.89, "lower_mark_eV": -4.9, "upper_mark_eV": -1.7}, "Cl 3p": {"electrons_per_atom": 5.6, "centre_eV": -2.48, "lower_mark_eV": -4.6, "upper_mark_eV": -1.3}}, "states_at_the_fermi_level_per_eV_per_atom": 0.072, "mean_states_per_eV_per_atom_in_ranges_from_the_fermi_level": {"−1.5 to 0 eV": 0.52, "−0.3 to 0 eV": 0.071, "0 to 0.3 eV": 0.08, "0 to 1.5 eV": 0.061}, "shares_at_the_fermi_level_percent": {"Cl 3p": 60, "Mn 3d": 35, "the rest": 5}, "states_at_the_fermi_level_per_eV_per_atom_of_its_element": {"Mn 3d": 0.14, "Cl 3p": 0.068}}, "structure": {"cell": {"a": 9.172, "b": 15.201, "c": 4.755}, "sites": [["Cs", "4i", 0, 0.2998, 0], ["Mn", "4h", 0.2305, 0, 0.5], ["Cl", "2c", 0.5, 0, 0.5], ["Cl", "4g", 0.2025, 0, 0], ["Cl", "8q", 0.1989, 0.1503, 0.5]], "relaxed_in": "r²SCAN+U+rVV10 (U = 1.7 eV on Mn)", "starting_structure": "a calculated one from the Alexandria database"}, "ground_state": {"method": "r²SCAN+U+rVV10", "program": "our DFT code", "energy_above_hull_meV_per_atom": 103, "magnetic_order": "antiferromagnetic"}, "notes_on_the_results": {"notes": ["Within 1.5 eV of the Fermi level the density of states, per eV and atom and averaged over about 0.1 eV, is highest (1.92) at −1.45 eV. It stays above half of that from −2.28 to −1.23 eV, which reaches beyond those 1.5 eV. Within 1.5 eV of the Fermi level it is lowest (0.000) at the upper end of that range.", "The remaining notes are on the crystal's structure and ground state.", "Another structure of this formula, one from Alexandria in space group C2/m, lies 55 meV per atom below the crystal.", "The electrons with a U may settle in several states, and this is the lowest that a search found in this cell.", "The crystal comes out as a metal with its U, which suits insulators: a U favours moments, and an order of charges or orbitals that would open a gap can be missed."]}, "run_times": {"this_property": ["Our DFT code, r²SCAN+U+rVV10 single point with density of states (22 atoms, 96 k-points, 490-point k-mesh for the density of states, spin-polarised): 7.5 min on 16 vCPUs (Intel Xeon)."]}}